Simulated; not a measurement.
{"formula": "Ni(O2)F", "space_group": "C222_1", "property": "magnetic ground state among collinear orders", "method": {"name": "r²SCAN+U (U = 2.4 eV on Ni)", "program": "dft", "known_error": "On oxides and halides with a U in our tests, it told rightly whether a magnet has a net moment or is an antiferromagnet in 158 of 184, missed measured ordered moments by 0.3 μB on average, and gave an order to 10 of 11 that really have none. Its competing phases and elements may have used one too. Put on one zero, their energies agreed within 0.13 meV per atom in nine of ten, but about one magnetic run in fifty ended in another state."}, "notes": ["The moments are spins alone, and a site's is that within a sphere whose radius is about 0.4 of its atom's shortest bond.", "The polarisation is averaged over about 0.1 eV."], "caution": "Some of these results are doubtful; see the notes after them.", "values": {"magnetic_order": "ferromagnetic", "kind_of_order_is_decided_in_this_method": true, "net_moment_μB_per_formula_unit": 1.0, "magnetisation_T": 0.29, "site_moments_μB": {"Ni": 1.52, "O": -0.22, "F": 0.05}, "spin_polarisation_at_fermi_level_percent": 100, "whole_band_gap_of_the_insulating_spin_eV": 2.93, "list_of_orders": [{"order": "parallel spins", "energy_meV_per_magnetic_atom": 0}, {"order": "spins opposed in half of the Ni–Ni pairs at 3.47 Å, none at 3.63 Å and half at 4.47 Å", "energy_meV_per_magnetic_atom": 36}, {"order": "spins opposed in all of the Ni–Ni pairs at 3.47 Å, none at 3.63 Å and all at 4.47 Å", "energy_meV_per_magnetic_atom": 57}, {"order": "spins opposed in all of the Ni–Ni pairs at 3.47 Å, half at 3.63 Å and none at 4.47 Å", "energy_meV_per_magnetic_atom": 59}]}, "structure": {"cell": {"a": 5.266, "b": 6.251, "c": 4.828}, "sites": [["Ni", "4b", 0, 0.1991, 0.25], ["O", "8c", 0.158, 0.3954, 0.9788], ["F", "4a", 0.1514, 0, 0]], "relaxed_in": "r²SCAN+U (U = 2.4 eV on Ni)", "starting_structure": "a calculated one from the Alexandria database"}, "ground_state": {"method": "r²SCAN+U", "program": "dft", "energy_above_hull_meV_per_atom": 190}, "notes_on_the_results": {"notes": ["By their coarse meshes of k-points, the list's energies can be several meV off.", "Another structure of this formula, one from Alexandria in space group Pmn2_1, lies 82 meV per atom below the crystal.", "This is the lowest state found from 13 collinear starts. The list's distances and energies, per Ni, are from rougher runs with fewer k-points, on the structure relaxed from parallel spins. With the two compared states relaxed and with the full k-points, the best other state of short period lies 53 meV per Ni higher. An order that turns over less often, as with two layers up and two down, lies closer to parallel spins, at +33 meV per Ni with the full k-points, but isn't counted as the best other state. The list leaves out further states, from +73 up.", "The electrons with a U may settle in several states, and this is the lowest that a search found in this cell.", "It is a half-metal, with its gap in the minority spin. The crystal's O₂ or O₃ groups have unpaired electrons, which r²SCAN+U spreads into a band. The superoxides of K, Rb and Cs are really insulators (Kováčik et al., 2012, arXiv:1206.1423), and this crystal may well be one too."]}}